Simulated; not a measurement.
{"formula": "Cs2Tl2Se3", "space_group": "C2/m", "property": "orbital make-up of the electronic states", "method": {"name": "r²SCAN+rVV10, with Löwdin's projections of the states", "program": "our DFT code", "known_error": "In our tests on 61 crystals, our DFT code and VASP agreed within 0.05 eV on a centre and 1 point on a share nine times in ten, but another choice of orbitals often changes a share by 10 to 60% of itself, and typically moves a centre by 0.1 eV, or by 0.3 for an early metal's d and 0.7 for a metal's p."}, "notes": ["Our DFT code projects the states on free atoms' orbitals, made orthogonal by Löwdin's method, and our own script averages over energy, so counts and shares are approximate.", "A shell's centre is the mean energy of the middle 80% of its filled states, over all its element's atoms, and its marks are the means around their 10% and 90% points. Its count includes its share of the bonds, so a formally empty shell has one too.", "Energies are from the valence-band top, and states are counted down to −17 eV. A shell may have gaps between its marks, so its centre is a mean and needn't be a level. Weight in a distant band can pull a mark far out, and the centre too.", "The shares of the highest filled and the lowest empty state are means over any states that are degenerate with them. Those within 0.3 eV can differ, since a flatter band nearby can outweigh that state.", "The rest of the states lies in shells that aren't named, such as most elements' outer s, or in no orbital, as between the atoms. Most metals' empty p shells aren't projected on, so their neighbours' counts and shares take in part of that weight.", "The empty d shell of Cs isn't projected on, so the other atoms' shares take in part of that weight.", "These states are calculated without spin–orbit coupling, which would split Cs 5p, Se 4p and Tl 6p."], "caution": "The crystal's structure or ground state is in some doubt; see the notes after the results.", "values": {"filled_shells": {"Cs 5p": {"electrons_per_atom": 6.0, "centre_eV": -8.76, "lower_mark_eV": -9.0, "upper_mark_eV": -8.5}, "Tl 6s": {"electrons_per_atom": 1.6, "centre_eV": -5.34, "lower_mark_eV": -8.0, "upper_mark_eV": -0.6}, "Tl 6p": {"electrons_per_atom": 1.3, "centre_eV": null, "lower_mark_eV": null, "upper_mark_eV": -1.5}, "Se 4p": {"electrons_per_atom": 4.7, "centre_eV": -1.88, "lower_mark_eV": -4.6, "upper_mark_eV": -0.7}}, "shares_within_0.3_eV_of_the_valence_band_top_percent": {"Se 4p": 67, "Tl 6s": 23, "Tl 6p": 4, "the rest": 6}, "shares_within_0.3_eV_of_the_conduction_band_bottom_percent": {"Se 4p": 48, "Tl 6s": 30, "Tl 6p": 11, "the rest": 11}, "shares_of_the_highest_filled_state_percent": {"Se 4p": 69, "Tl 6s": 24, "Tl 6p": 3, "the rest": 4}, "shares_of_the_lowest_empty_state_percent": {"Se 4p": 42, "Tl 6s": 29, "Tl 6p": 11, "the rest": 17}}, "structure": {"cell": {"a": 15.555, "b": 4.451, "c": 9.316, "beta": 123.54}, "sites": [["Cs", "4i", 0.4516, 0, 0.2459], ["Tl", "4i", 0.1941, 0, 0.2968], ["Se", "2a", 0, 0, 0], ["Se", "4i", 0.164, 0, 0.584]], "relaxed_in": "r²SCAN+rVV10", "starting_structure": "a calculated one from the Alexandria database"}, "ground_state": {"method": "r²SCAN+rVV10", "program": "our DFT code", "energy_above_hull_meV_per_atom": 52, "magnetic_order": "none"}, "notes_on_the_results": {"notes": ["Part of Tl 6p lies far down, among the s bands, which pull its lower mark down to −12.8 eV, and can pull its centre too, which comes out at −4.43 eV, so neither is given as a value.", "The highest energy at which Cs 5p holds most of the states is −8.41 eV, and the next band begins 2.00 eV above that.", "The remaining notes are on the crystal's structure and ground state.", "The crystal's relaxation moved far from the starting structure.", "In r²SCAN+rVV10, a gap as narrow as this crystal's is often half the real one, or less."]}, "run_times": {"this_property": ["Our DFT code, r²SCAN+rVV10 single point with density of states (7 atoms, 7×7×7 k-mesh, 13×13×13 k-mesh for the density of states): 86 s on 16 vCPUs (Intel Xeon)."]}}